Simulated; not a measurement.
{"formula": "Zn2InGaO5", "space_group": "Cm", "property": "Bader charges", "method": {"name": "r²SCAN, with Bader's analysis of the density", "program": "our DFT code", "known_error": "In our tests on over 100 crystals, our DFT code's and VASP's mean charges of an element differed by 0.01 e in the median, and by about 0.3 e at most, in perchlorates, where our DFT code's match a calculation with all the electrons."}, "notes": ["A Bader charge is not an oxidation state: in a salt it's usually smaller, and in an alloy it also counts how the atoms share the space.", "Our own script averages the atoms' charges, and gives any maximum of the density on a bond between two like atoms of a non-metal or metalloid to those atoms.", "The remaining notes are on the crystal's structure and ground state.", "The gap of an oxide of Zn, Cd, In or tetravalent Sn in r²SCAN is often half the real one."], "caution": "The crystal's structure or ground state is in some doubt; see the notes after the results.", "values": {"mean_charges_e": {"Zn": 1.32, "In": 1.95, "Ga": 1.94, "O": -1.31}, "mean_basin_volumes_Å3": {"Zn": 10.1, "In": 11.8, "Ga": 8.4, "O": 13.1}}, "structure": {"cell": {"a": 17.254, "b": 3.294, "c": 23.09, "beta": 104.48}, "sites": [["Zn", "2a", 0, 0, 0], ["Zn", "2a", 0.0101, 0, 0.3823], ["Zn", "2a", 0.0729, 0, 0.8836], ["Zn", "2a", 0.0871, 0, 0.6122], ["Zn", "2a", 0.151, 0, 0.1157], ["Zn", "2a", 0.3331, 0, 0.0012], ["Zn", "2a", 0.3508, 0, 0.3904], ["Zn", "2a", 0.4236, 0, 0.6093], ["Zn", "2a", 0.4978, 0, 0.4991], ["Zn", "2a", 0.7397, 0, 0.8906], ["Zn", "2a", 0.8137, 0, 0.1154], ["Zn", "2a", 0.8308, 0, 0.4989], ["In", "2a", 0.0774, 0, 0.243], ["In", "2a", 0.2459, 0, 0.7528], ["In", "2a", 0.4133, 0, 0.2495], ["In", "2a", 0.581, 0, 0.7479], ["In", "2a", 0.7502, 0, 0.2532], ["In", "2a", 0.9158, 0, 0.7458], ["Ga", "2a", 0.1634, 0, 0.4987], ["Ga", "2a", 0.4022, 0, 0.8805], ["Ga", "2a", 0.4778, 0, 0.1082], ["Ga", "2a", 0.6657, 0, 0.9994], ["Ga", "2a", 0.6806, 0, 0.3809], ["Ga", "2a", 0.7607, 0, 0.617], ["O", "2a", 0.0308, 0, 0.1027], ["O", "2a", 0.0404, 0, 0.7958], ["O", "2a", 0.0614, 0, 0.5027], ["O", "2a", 0.1118, 0, 0.9985], ["O", "2a", 0.1232, 0, 0.7021], ["O", "2a", 0.1395, 0, 0.4047], ["O", "2a", 0.1781, 0, 0.2043], ["O", "2a", 0.2048, 0, 0.596], ["O", "2a", 0.3087, 0, 0.9034], ["O", "2a", 0.3203, 0, 0.2995], ["O", "2a", 0.3666, 0, 0.0969], ["O", "2a", 0.3754, 0, 0.7968], ["O", "2a", 0.3847, 0, 0.4969], ["O", "2a", 0.4499, 0, 0.0126], ["O", "2a", 0.4531, 0, 0.7006], ["O", "2a", 0.4679, 0, 0.404], ["O", "2a", 0.5065, 0, 0.196], ["O", "2a", 0.5288, 0, 0.595], ["O", "2a", 0.6321, 0, 0.9082], ["O", "2a", 0.6479, 0, 0.2978], ["O", "2a", 0.6952, 0, 0.0893], ["O", "2a", 0.7089, 0, 0.7996], ["O", "2a", 0.7139, 0, 0.5009], ["O", "2a", 0.7707, 0, 0.9937], ["O", "2a", 0.7859, 0, 0.7012], ["O", "2a", 0.7894, 0, 0.4016], ["O", "2a", 0.8417, 0, 0.2033], ["O", "2a", 0.8563, 0, 0.5968], ["O", "2a", 0.9586, 0, 0.9008], ["O", "2a", 0.9883, 0, 0.2938]], "relaxed_in": "r²SCAN", "starting_structure": "a calculated one from the Open Quantum Materials Database"}, "ground_state": {"method": "r²SCAN", "program": "our DFT code", "energy_above_hull_meV_per_atom": 29, "magnetic_order": "none"}, "notes_on_the_results": {"notes": ["The remaining notes are on the crystal's structure and ground state.", "Another structure of this formula, one from the Materials Project in space group P6_3/mmc, lies 14 meV per atom below the crystal."]}, "run_times": {"this_property": ["Our DFT code, r²SCAN single point with Bader charges (54 atoms, 80 k-points): 1.7 min on 16 vCPUs (AMD EPYC)."]}}